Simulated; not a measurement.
{"formula": "YAlCO", "space_group": "P6_3mc", "property": "infrared spectrum", "method": {"name": "r²SCAN, from the harmonic vibrations at Γ and the Born charges", "program": "dft", "known_error": "In our tests of r²SCAN on 200 measured infrared and Raman lines of 41 crystals, half of the frequencies were within 1.6% and nine in ten within 7%, soft ones worst, but no intensity was compared with a measurement."}, "notes": ["By symmetry, the optical modes are 4E2, seen in Raman spectra alone; 3A1 + 3E1, seen in both Raman and infrared spectra; and 4B1, seen in neither.", "Only a few kinds of bond are examined in naming a mode's motion, so it may also stretch others.", "The lines are at their harmonic, transverse frequencies. Stability away from Γ wasn't calculated. Intensities are areas, averaged over directions and for a mole of the formula as it's written. A relative one has the largest as 100, and is null where symmetry forbids the line. Brackets give the direction of the field that is absorbed. Only the main shares of the kinetic energy are given.", "The remaining notes are on the crystal's structure and ground state.", "The gap in r²SCAN is typically 20 to 30% too narrow, by our tests."], "structure": {"cell": {"a": 3.44, "c": 10.445}, "sites": [["Y", "2b", "1/3", "2/3", 0], ["Al", "2a", 0, 0, 0.2208], ["C", "2b", "1/3", "2/3", 0.65], ["O", "2a", 0, 0, 0.3929]], "relaxed_in": "r²SCAN", "starting_structure": "a calculated one, made by putting other elements into a structure from the Materials Project or the Crystallography Open Database and relaxing it with the learned potential PET-OMat"}, "values": {"infrared_active_lines": 6, "strongest_line_cm-1": 520, "its_intensity_km_per_mol": 2221, "total_intensity_km_per_mol": 5544, "highest_polar_longitudinal_frequency_cm-1": 796, "lines": [{"frequency_cm-1": 106, "symmetry": "E2", "relative_intensity": null, "raman_active": true, "kinetic_energy": "Y 87%"}, {"frequency_cm-1": 203, "symmetry": "E2", "relative_intensity": null, "raman_active": true, "kinetic_energy": "Al 75%, C 16%", "motion": "shifts AlO groups"}, {"frequency_cm-1": 206, "symmetry": "B1", "relative_intensity": null, "raman_active": false, "kinetic_energy": "Y 92%"}, {"frequency_cm-1": 209, "symmetry": "E1 (⊥ c)", "relative_intensity": 11, "raman_active": true, "kinetic_energy": "Al 54%, Y 33%"}, {"frequency_cm-1": 312, "symmetry": "A1 (∥ c)", "relative_intensity": 31, "raman_active": true, "kinetic_energy": "Y 36%, C 28%, O 21%"}, {"frequency_cm-1": 331, "symmetry": "B1", "relative_intensity": null, "raman_active": false, "kinetic_energy": "Al 58%, O 23%, C 16%", "motion": "shifts AlO groups"}, {"frequency_cm-1": 362, "symmetry": "E2", "relative_intensity": null, "raman_active": true, "kinetic_energy": "O 90%", "motion": "turns AlO groups"}, {"frequency_cm-1": 362, "symmetry": "E1 (⊥ c)", "relative_intensity": 63, "raman_active": true, "kinetic_energy": "O 85%", "motion": "turns AlO groups"}, {"frequency_cm-1": 520, "symmetry": "E2", "relative_intensity": null, "raman_active": true, "kinetic_energy": "C 78%, Al 20%", "motion": "stretches Al–C"}, {"frequency_cm-1": 520, "symmetry": "E1 (⊥ c)", "relative_intensity": 100, "raman_active": true, "kinetic_energy": "C 79%, Al 18%", "motion": "stretches Al–C"}, {"frequency_cm-1": 570, "symmetry": "A1 (∥ c)", "relative_intensity": 19, "raman_active": true, "kinetic_energy": "C 55%, Al 41%"}, {"frequency_cm-1": 613, "symmetry": "B1", "relative_intensity": null, "raman_active": false, "kinetic_energy": "C 74%, O 16%"}, {"frequency_cm-1": 674, "symmetry": "A1 (∥ c)", "relative_intensity": 27, "raman_active": true, "kinetic_energy": "O 66%, Al 25%", "motion": "stretches Al–O"}, {"frequency_cm-1": 797, "symmetry": "B1", "relative_intensity": null, "raman_active": false, "kinetic_energy": "O 60%, Al 33%", "motion": "stretches Al–O"}]}, "ground_state": {"method": "r²SCAN", "program": "dft", "energy_above_hull_meV_per_atom": 23, "magnetic_order": "none"}, "notes_on_the_results": {"notes": ["The Born charges, as means over directions and each element's atoms, are 3.85 for Y, 2.41 for Al, −3.33 for C and −2.93 for O. A line's dipole needn't follow from the mean Born charges, since their principal values run from −3.78 to −2.42 for C and from −3.72 to −2.54 for O."]}, "run_times": {"this_property": ["r²SCAN DFPT Γ-point phonons, permittivity and Born charges with their ground state (8 atoms, 192 k-points, further k-points of its own for the field's response): 21 s on 16 vCPUs (Intel Xeon)."]}}